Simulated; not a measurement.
{"formula": "CaGa4O7", "space_group": "C2/c", "property": "dielectric response", "method": {"name": "r²SCAN perturbation theory, at 0 K", "program": "dft", "known_error": "In our tests against measurements, in r²SCAN, electronic permittivities of main-group and closed-shell compounds were typically 4% too high (65 crystals), and static ones under 20 were 4% off (85, mostly measured at room temperature)."}, "notes": ["The indices and the reflectance, at normal incidence, hold well below the gap and above the vibrations, and the polarisability is by Clausius and Mossotti's relation. A single permittivity is a mean over directions, and the single index and the reflectance follow from the mean electronic permittivity. The principal indices are listed lowest first, and the birefringence is their spread.", "Tensors have x along a and y in the plane of a and b, and a Born tensor is that of the atom at its site's listed position, with a row for each direction of the field. An element's sites are numbered in the structure's order.", "The listed frequencies are harmonic, at Γ and transverse, with each degenerate set given once. Stability away from Γ wasn't calculated.", "The remaining notes are on the crystal's structure and ground state.", "The gap in r²SCAN is typically 20 to 30% too narrow, by our tests."], "structure": {"cell": {"a": 13.112, "b": 9.119, "c": 5.617, "beta": 104.76}, "sites": [["Ca", "4e", 0, 0.2067, 0.25], ["Ga", "8f", 0.121, 0.4365, 0.7447], ["Ga", "8f", 0.16, 0.0853, 0.8135], ["O", "4e", 0, 0.4641, 0.25], ["O", "8f", 0.1136, 0.2499, 0.6355], ["O", "8f", 0.1141, 0.0659, 0.0936], ["O", "8f", 0.1929, 0.4384, 0.08]], "relaxed_in": "r²SCAN", "starting_structure": "a measured one from the Crystallography Open Database"}, "values": {"static_permittivity": 10.0, "electronic_permittivity": 3.15, "ionic_permittivity": 6.89, "refractive_index": 1.78, "principal_refractive_indices": [1.755, 1.772, 1.798], "birefringence": 0.043, "reflectance_below_the_gap": 0.078, "electronic_polarisability_Å3_per_formula_unit": 16.2, "static_permittivity_tensor": [[8.94, 0, 2.4], [0, 7.03, 0], [2.4, 0, 14.2]], "electronic_permittivity_tensor": [[3.08, 0, 0.03], [0, 3.14, 0], [0.03, 0, 3.23]], "born_charges_e": [{"site": "Ca", "mean": 2.41, "tensor": [[2.25, 0, 0.06], [0, 2.45, 0], [0.1, 0, 2.54]]}, {"site": "Ga1", "mean": 2.79, "tensor": [[2.75, -0.09, -0.01], [0.06, 2.72, 0.13], [-0.01, -0.19, 2.9]]}, {"site": "Ga2", "mean": 2.74, "tensor": [[2.66, -0.26, 0.08], [-0.13, 2.7, -0.33], [0.07, 0.11, 2.87]]}, {"site": "O1", "mean": -1.98, "tensor": [[-2.38, 0, -0.1], [0, -1.83, 0], [-0.11, 0, -1.71]]}, {"site": "O2", "mean": -1.88, "tensor": [[-1.27, 0.2, -0.23], [0.15, -2.56, 0.11], [-0.24, 0.06, -1.81]]}, {"site": "O3", "mean": -1.92, "tensor": [[-1.78, 0.18, 0.36], [0.18, -1.76, 0.33], [0.34, 0.36, -2.22]]}, {"site": "O4", "mean": -1.95, "tensor": [[-2.28, 0.41, -0.18], [0.34, -1.42, -0.26], [-0.16, -0.25, -2.15]]}], "infrared_active_frequencies_cm-1": [93, 111, 141, 144, 165, 166, 186, 191, 206, 218, 223, 234, 243, 251, 282, 298, 300, 323, 365, 478, 486, 518, 524, 586, 589, 641, 646, 660, 673, 730, 758, 783, 805], "permittivity_that_each_adds": [1.25, 1.43, 0.06, 0.01, 0.31, 0.34, 0.57, 0.05, 0.34, 0.03, 0.16, 0.16, 0.05, 0.21, 0.07, 0.01, 0.02, 0.03, 0.07, 0.41, 0.08, 0.28, 0.27, 0.17, 0.0, 0.23, 0.02, 0.03, 0.11, 0.09, 0.0, 0.05, 0.0], "other_optical_frequencies_cm-1": [84, 86, 95, 107, 124, 135, 135, 139, 178, 183, 188, 215, 222, 253, 270, 283, 294, 306, 317, 326, 356, 387, 506, 512, 514, 535, 539, 587, 637, 648, 668, 682, 715, 735, 780, 803], "highest_polar_longitudinal_frequency_cm-1": 833}, "ground_state": {"method": "r²SCAN", "program": "dft", "energy_above_hull_meV_per_atom": 0, "magnetic_order": "none"}, "notes_on_the_results": {"notes": ["Of the 6.89 that the ions add to the mean permittivity, 1.43 comes from the vibration at 111 cm⁻¹ (kinetic energy 84% O and 13% Ga), 1.25 from that at 93 cm⁻¹ (52% O and 45% Ga) and 0.57 from that at 186 cm⁻¹ (71% O and 23% Ga). The polar vibrations' mean frequency, weighted by what each adds and taken over inverse squares, is 144 cm⁻¹.", "The lowest optical vibration's kinetic energy is 80% Ga and 20% O, and the highest one's 92% O.", "The structure's symmetry forbids piezoelectricity."]}, "run_times": {"this_property": ["r²SCAN DFPT Γ-point phonons, permittivity and Born charges with their ground state (24 atoms, 32 k-points, 192-point k-mesh for the field's response in a reduced basis): 21 min on 16 vCPUs (AMD EPYC)."]}}